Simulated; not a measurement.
{"formula": "La2InAl", "space_group": "Imm2", "property": "plasma frequency and Fermi velocity", "method": {"name": "r²SCAN", "program": "The DFT code and BoltzTraP2 26.3.1", "known_error": "In our tests on 28 metals, its plasma frequencies missed the measured ones by 13% in the median and were mostly too high, most of all in the magnets Fe and FeSn, at 1.7 and 2.6 times the measured."}, "notes": ["BoltzTraP2 interpolated the bands from 308 irreducible k-points. The sums over the Fermi surface are at 300 K, without spin–orbit coupling. The plasma frequency is Drude's, unscreened. All electrons are taken to have one mean free path λ, which isn't calculated. Correlations that make electrons heavier are left out."], "values": {"plasma_frequency_eV": 3.58, "rms_fermi_velocity_1e5_m_per_s": 5.85, "resistivity_times_mean_free_path_1e-16_ohm_m2": 23.2, "lowest_plasma_frequency_eV": 3.36, "highest_plasma_frequency_eV": 3.86, "resistivity_times_mean_free_path_along_best_axis_1e-16_ohm_m2": 22.4, "resistivity_times_mean_free_path_along_worst_axis_1e-16_ohm_m2": 23.9}, "structure": {"cell": {"a": 4.214, "b": 5.067, "c": 10.743}, "sites": [["La", "2a", 0, 0, 0], ["La", "2b", 0, 0.5, 0.222], ["In", "2a", 0, 0, 0.4451], ["Al", "2b", 0, 0.5, 0.7745]], "relaxed_in": "r²SCAN", "starting_structure": "a calculated one from the Alexandria database"}, "ground_state": {"method": "r²SCAN", "program": "dft", "energy_above_hull_meV_per_atom": 32, "magnetic_order": "none"}, "notes_on_the_results": {"notes": ["The plasma frequency is 3.86 eV along c, 3.51 along a and 3.36 along b, with a root mean square of 3.58. On their own k-mesh, these sums have 0.41 states per eV and atom at the Fermi level.", "The resistivity times λ is 22.4 × 10⁻¹⁶ Ω m² along c, 23.4 along a and 23.9 along b, with a harmonic mean of 23.2."]}, "run_times": {"this_property": ["r²SCAN single point with band energies, 3 runs (4 atoms, 432 k-points): from 22 s (bands at 132 k-points) to 44 s (bands at 320 k-points) on 4 vCPUs (Intel Xeon), summing to 1.7 min.", "BoltzTraP2, band interpolation and Boltzmann transport, 2 runs (4 atoms, 5 bands): 5 s (308 irreducible k-points) and 6 s (132 irreducible k-points) on 4 vCPUs (AMD EPYC).", "Together these used 7.7 vCPU-minutes."]}}